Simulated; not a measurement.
{"formula": "Sm2Co7B3", "space_group": "P6/mmm", "property": "plasma frequency and Fermi velocity", "method": {"name": "r²SCAN", "program": "Our DFT code and BoltzTraP2 26.3.1", "known_error": "In our tests on 28 metals, its plasma frequencies missed the measured ones by 13% in the median and were mostly too high, most of all in the magnets Fe and FeSn, at 1.7 and 2.6 times the measured."}, "notes": ["BoltzTraP2 interpolated the bands from 915 irreducible k-points. The sums over the Fermi surface are at 300 K, without spin–orbit coupling. The plasma frequency is Drude's, unscreened. All electrons are taken to have one mean free path λ, which isn't calculated. Correlations that make electrons heavier are left out.", "These are the figures of the magnetic order that is given, and can change much with that order.", "The remaining notes are on the crystal's structure and ground state.", "Sm is calculated as trivalent, with its 4f electrons held in the core, so their moment and levels are left out. Its PAW file is pslibrary's, regenerated with an added f projector that was set by agreement with VASP.", "r²SCAN puts the magnetic metals Cr, Fe and Co too low in energy beside many of their compounds, so one that has been made can seem unstable, most of all where that element is among its competing phases.", "r²SCAN can give a metal moments that are too large, or that the real one lacks, and can choose the wrong order."], "caution": "The crystal's structure or ground state is in some doubt; see the notes after the results.", "structure": {"cell": {"a": 5.086, "c": 12.603}, "sites": [["Sm", "1a", 0, 0, 0], ["Sm", "1b", 0, 0, 0.5], ["Sm", "2e", 0, 0, 0.2641], ["Co", "2c", "1/3", "2/3", 0], ["Co", "6i", 0.5, 0, 0.1542], ["Co", "6i", 0.5, 0, 0.3853], ["B", "2d", "1/3", "2/3", 0.5], ["B", "4h", "1/3", "2/3", 0.2709]], "relaxed_in": "r²SCAN", "starting_structure": "a calculated one from the Materials Project"}, "values": {"plasma_frequency_eV": 2.1, "rms_fermi_velocity_1e5_m_per_s": 2.22, "resistivity_times_mean_free_path_1e-16_ohm_m2": 27.9, "lowest_plasma_frequency_eV": 1.96, "highest_plasma_frequency_eV": 2.36, "resistivity_times_mean_free_path_along_best_axis_1e-16_ohm_m2": 26.8, "resistivity_times_mean_free_path_along_worst_axis_1e-16_ohm_m2": 28.5, "spin_polarisation_of_current_percent": 15}, "ground_state": {"method": "r²SCAN", "program": "our DFT code", "energy_above_hull_meV_per_atom": 54, "magnetic_order_without_4f_moments": "ferromagnetic", "kind_of_order_is_decided_in_this_method": false}, "notes_on_the_results": {"notes": ["The plasma frequency is 1.96 eV in the ab plane and 2.36 along c, with a root mean square of 2.10.", "The resistivity times λ is 28.5 × 10⁻¹⁶ Ω m² in the ab plane and 26.8 along c, with a harmonic mean of 27.9.", "The mean plasma frequency is 1.59 eV for the majority spin and 1.37 eV for the minority spin, which add in squares. In these sums the two spins have 0.12 and 0.28 states per eV and atom, with root-mean-square velocities of 3.06 and 1.73 × 10⁵ m/s. With one relaxation time, the current's spin polarisation is 15%, in favour of the majority spin.", "The remaining notes are on the crystal's structure and ground state.", "The magnetic order is undecided, since the lowest states are too close to rank with confidence.", "In its magnetic order, a distortion shifts atoms by up to 0.02 Å, which is averaged out in the structure that is given.", "The search for the ground state has two passes, and its times and messages cover both. That descent is used where it ends clearly lower. The competing phases had no such descent, so a magnetic one may have a lower state too, which would raise the crystal against it.", "The filling of the orbitals can lower the symmetry, and so split sites and k-points that would be equivalent. The space group, polarity and names of k-points here are those of the structure with any slight distortion averaged out. To within 0.01 Å, the relaxed atoms themselves have the space group Cmmm."]}, "run_times": {"this_property": ["Our DFT code, r²SCAN single point with band energies, 14 runs (24 atoms, 400 k-points, spin-polarised): from 86 s (bands at 182 k-points) to 4.0 min (bands at 160 k-points) on 16 vCPUs (Intel Xeon), summing to 34 min.", "BoltzTraP2, band interpolation and Boltzmann transport, 4 runs (24 atoms, 27 bands): from 6 s (144 irreducible k-points) to 17 s (915 irreducible k-points) on 4 vCPUs (AMD EPYC), summing to 40 s.", "Together these used 9.0 vCPU-hours."]}}